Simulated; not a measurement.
{"material": "amorphous Ta₀.₈La₀.₂O₂.₃ on Ge", "family": "amorphous insulators on silicon, germanium and other cubic channels", "design": {"channel": "Ge", "host": "Ta", "guest": "La", "share": 0.2, "nitrogen": 0}, "what": "one periodic stack of amorphous Ta₀.₈La₀.₂O₂.₃ and Ge(001), with two interfaces", "formula": "La7Ta29Ge88O99", "method": "A stack is periodic, with two abrupt interfaces on Ge(001), and has no native oxide, interlayer, hydrogen or fixed charge. The insulator has just enough extra anions to take the electrons of the faces' cut bonds. The insulator was melted and quenched between the faces by the learned potential PET-MAD, with every mass set to 25 u, under restraints that keep the channel whole, its back bonds free of anions, the anions apart and the film unpolarised. Then r²SCAN relaxed it for up to about eight steps at one k-point, with the channel's inner planes held, and lined up the two sides by the potentials at their atoms. The insulator's edges are medians over 6 cells of the glass alone, which PET-MAD quenched and r²SCAN relaxed. They are from PBE0 with 1/ε∞ of exact exchange, in one snapshot of PET-MAD's zero-point and 300 K vibrations. The channel's edges are HSE06's at r²SCAN's lattice, with the valence edge raised as spin–orbit coupling raises r²SCAN's. The code is our DFT code, but for the channel's lattice and spin–orbit shift and the glass's ε∞, which are VASP's.", "check_against_measurements": {"summary": "This method failed its check, against internal photoemission from one group on 12 channels and photoemission from seven groups on silicon. Between channels, a change in the insulator's conduction edge over the channel's valence edge was 0.68 eV off (root mean square), where 0.5 was allowed and predicting no change gives 0.70. A change of insulator was 0.69 eV off for electrons, against 0.64, and 0.87 for holes, against 0.92. Without silica, both were about twice as far off as predicting no change. Against internal photoemission, the conduction edges of insulators other than silica lay 0.5 eV too low on silicon, on average, and 0.5 eV too high on germanium. Barriers for holes were 0.7 eV too high on average, and Al₂O₃'s and HfO₂'s on silicon 0.9 to 2.3 eV too high. Nine of the alloy channels weren't compared, SiGe among them. The channel's gap, which the barrier for electrons subtracts, is unchecked, as are the density, the permittivity and the bonds.", "properties": {}}, "caveats": ["The potential feels no long-range field, and it sets where the ions near the interface end up, and so the interface's dipole. Melting eight pairs again in r²SCAN moved their mean barriers by up to 0.7 eV, and the standard errors leave that out.", "A stack has a gap if r²SCAN gives it over 0.3 eV at its one k-point. The others are averaged in, and the mean is unsound if they are the majority.", "By our own rule, a cell is partly crystallised if its cations' strongest Bragg peak is over half a perfect crystal's. Glassy ones have 0.15 to 0.4 of it, and some lie between.", "The hybrid's gaps of these glasses can miss those of real films by about 2 eV either way. Silica's is 9.9 eV against a measured 8.9 (Afanas'ev and Stesmans, 2000)."], "this_stack": {"electron_barrier_ev": 2.848, "hole_barrier_ev": 2.224, "r2scan_gap_at_one_k_point_ev": 0.962}, "mean_of_all_stacks": {"electron_barrier_ev": 2.191, "hole_barrier_ev": 2.88, "percent_with_a_gap": 100.0}, "partly_crystallised": false, "strongest_bragg_peak_of_the_cations": 0.263, "mean_atom_of_the_channel_faces": {"bonds_to_insulator_anions": 2.0, "bonds_to_insulator_cations": 0.0, "bonds_along_the_face": 0.0, "share_with_under_four_bonds": 0.0}, "largest_force_left_ev_angstrom": 0.557, "quench_ps": 14.1, "structure_from_learned_potential": {"lattice_angstrom": [[11.361, 0.0, 0.0], [0.0, 11.361, 0.0], [0.0, 0.0, 32.176]], "sites_fractional": [["Ge", 0.0126, 0.014, 0.4253], ["Ge", 0.236, 0.2154, 0.4376], ["Ge", 0.0229, 0.5064, 0.4466], ["Ge", 0.202, 0.7468, 0.4494], ["Ge", 0.5259, 0.0096, 0.4434], ["Ge", 0.7236, 0.2302, 0.4502], ["Ge", 0.511, 0.5292, 0.4436], ["Ge", 0.7311, 0.7223, 0.4397], ["Ge", 0.1285, 0.3714, 0.3989], ["Ge", 0.384, 0.1131, 0.3973], ["Ge", 0.1205, 0.8615, 0.3908], ["Ge", 0.3627, 0.6418, 0.4043], ["Ge", 0.6194, 0.3748, 0.4027], ["Ge", 0.862, 0.1396, 0.3971], ["Ge", 0.6313, 0.8739, 0.3976], ["Ge", 0.8768, 0.61, 0.4], ["Ge", 0.9983, 0.2549, 0.3536], ["Ge", 0.252, 0.9951, 0.3527], ["Ge", 0.9899, 0.7387, 0.3521], ["Ge", 0.2537, 0.5035, 0.3563], ["Ge", 0.5005, 0.2503, 0.355], ["Ge", 0.7512, 0.0009, 0.3533], ["Ge", 0.4957, 0.7522, 0.3556], ["Ge", 0.7476, 0.4926, 0.3554], ["Ge", 0.125, 0.125, 0.3089], ["Ge", 0.375, 0.375, 0.3089], ["Ge", 0.125, 0.625, 0.3089], ["Ge", 0.375, 0.875, 0.3089], ["Ge", 0.625, 0.125, 0.3089], ["Ge", 0.875, 0.375, 0.3089], ["Ge", 0.625, 0.625, 0.3089], ["Ge", 0.875, 0.875, 0.3089], ["Ge", 0.0, 0.0, 0.2648], ["Ge", 0.25, 0.25, 0.2648], ["Ge", 0.0, 0.5, 0.2648], ["Ge", 0.25, 0.75, 0.2648], ["Ge", 0.5, 0.0, 0.2648], ["Ge", 0.75, 0.25, 0.2648], ["Ge", 0.5, 0.5, 0.2648], ["Ge", 0.75, 0.75, 0.2648], ["Ge", 0.125, 0.375, 0.2207], ["Ge", 0.375, 0.125, 0.2207], ["Ge", 0.125, 0.875, 0.2207], ["Ge", 0.375, 0.625, 0.2207], ["Ge", 0.625, 0.375, 0.2207], ["Ge", 0.875, 0.125, 0.2207], ["Ge", 0.625, 0.875, 0.2207], ["Ge", 0.875, 0.625, 0.2207], ["Ge", 0.0, 0.25, 0.1765], ["Ge", 0.25, 0.0, 0.1765], ["Ge", 0.0, 0.75, 0.1765], ["Ge", 0.25, 0.5, 0.1765], ["Ge", 0.5, 0.25, 0.1765], ["Ge", 0.75, 0.0, 0.1765], ["Ge", 0.5, 0.75, 0.1765], ["Ge", 0.75, 0.5, 0.1765], ["Ge", 0.125, 0.125, 0.1324], ["Ge", 0.375, 0.375, 0.1324], ["Ge", 0.125, 0.625, 0.1324], ["Ge", 0.375, 0.875, 0.1324], ["Ge", 0.625, 0.125, 0.1324], ["Ge", 0.875, 0.375, 0.1324], ["Ge", 0.625, 0.625, 0.1324], ["Ge", 0.875, 0.875, 0.1324], ["Ge", 0.9977, 0.002, 0.086], ["Ge", 0.248, 0.2539, 0.0868], ["Ge", 0.0027, 0.4993, 0.0877], ["Ge", 0.2533, 0.7459, 0.0886], ["Ge", 0.5006, 0.0005, 0.0915], ["Ge", 0.7564, 0.2482, 0.0877], ["Ge", 0.5, 0.5017, 0.0858], ["Ge", 0.7502, 0.7517, 0.0864], ["Ge", 0.1259, 0.3787, 0.0403], ["Ge", 0.3813, 0.1252, 0.0489], ["Ge", 0.1299, 0.8735, 0.0468], ["Ge", 0.3746, 0.6279, 0.0398], ["Ge", 0.6351, 0.3766, 0.0452], ["Ge", 0.8818, 0.1338, 0.0385], ["Ge", 0.6243, 0.8879, 0.0457], ["Ge", 0.8846, 0.6306, 0.044], ["Ge", 0.9925, 0.274, 0.9902], ["Ge", 0.2667, 0.9909, 0.007], ["Ge", 0.0269, 0.7407, 0.0001], ["Ge", 0.2262, 0.5251, 0.9945], ["Ge", 0.5185, 0.2358, 0.0064], ["Ge", 0.719, 0.0369, 0.0002], ["Ge", 0.4743, 0.7927, 0.0034], ["Ge", 0.7821, 0.482, 0.0033], ["O", 0.4479, 0.4956, 0.6093], ["O", 0.027, 0.3433, 0.573], ["O", 0.8007, 0.7768, 0.4844], ["O", 0.301, 0.0302, 0.8922], ["O", 0.0563, 0.1075, 0.638], ["O", 0.4947, 0.8474, 0.8748], ["O", 0.8607, 0.4856, 0.7113], ["O", 0.8146, 0.7607, 0.9006], ["O", 0.5095, 0.3818, 0.6867], ["O", 0.509, 0.9972, 0.567], ["O", 0.808, 0.1812, 0.9107], ["O", 0.6261, 0.6229, 0.4609], ["Ta", 0.1873, 0.1332, 0.9132], ["O", 0.2955, 0.9225, 0.5888], ["O", 0.818, 0.9882, 0.8692], ["O", 0.2495, 0.4646, 0.9441], ["O", 0.5425, 0.9861, 0.801], ["Ta", 0.7805, 0.6852, 0.6088], ["O", 0.7006, 0.7572, 0.7529], ["O", 0.933, 0.3098, 0.8514], ["Ta", 0.4319, 0.6665, 0.6039], ["O", 0.8069, 0.8147, 0.5738], ["O", 0.1023, 0.1686, 0.8616], ["Ta", 0.1487, 0.9674, 0.6165], ["O", 0.621, 0.6486, 0.8781], ["O", 0.2126, 0.5192, 0.8435], ["O", 0.1168, 0.063, 0.5663], ["Ta", 0.7718, 0.5985, 0.9074], ["Ta", 0.3622, 0.3719, 0.5247], ["Ta", 0.5001, 0.344, 0.6287], ["O", 0.4323, 0.754, 0.5521], ["Ta", 0.1227, 0.0046, 0.5123], ["Ta", 0.9289, 0.1326, 0.867], ["O", 0.9028, 0.5353, 0.8206], ["O", 0.9227, 0.0987, 0.8112], ["La", 0.4582, 0.9923, 0.6437], ["O", 0.7243, 0.4051, 0.7791], ["O", 0.9247, 0.5479, 0.9093], ["O", 0.7805, 0.2709, 0.4996], ["O", 0.9778, 0.8247, 0.9579], ["O", 0.88, 0.3814, 0.9786], ["Ta", 0.8794, 0.9052, 0.918], ["O", 0.0783, 0.7038, 0.8567], ["O", 0.7007, 0.248, 0.8413], ["O", 0.2168, 0.8441, 0.491], ["O", 0.5133, 0.2425, 0.7658], ["O", 0.7848, 0.0171, 0.5264], ["O", 0.5649, 0.3154, 0.9178], ["Ta", 0.7844, 0.6459, 0.7211], ["O", 0.6492, 0.3115, 0.613], ["O", 0.0271, 0.8802, 0.5395], ["O", 0.1249, 0.986, 0.761], ["Ta", 0.9654, 0.2323, 0.623], ["O", 0.4692, 0.7719, 0.6456], ["O", 0.7698, 0.963, 0.9552], ["Ta", 0.9427, 0.2875, 0.5261], ["Ta", 0.2428, 0.7087, 0.8402], ["O", 0.2717, 0.6542, 0.6089], ["O", 0.1175, 0.6299, 0.9776], ["O", 0.4457, 0.4792, 0.4906], ["O", 0.7958, 0.0156, 0.7235], ["O", 0.4647, 0.5415, 0.9305], ["O", 0.8631, 0.2054, 0.5738], ["Ta", 0.3959, 0.9156, 0.538], ["O", 0.6114, 0.1276, 0.4667], ["Ta", 0.8015, 0.3954, 0.8295], ["O", 0.9758, 0.9542, 0.474], ["Ta", 0.1666, 0.6404, 0.7239], ["O", 0.9342, 0.6797, 0.7469], ["O", 0.546, 0.7595, 0.9563], ["O", 0.2509, 0.4431, 0.5552], ["O", 0.7888, 0.7126, 0.6678], ["O", 0.1603, 0.7981, 0.7059], ["O", 0.3845, 0.8854, 0.7418], ["O", 0.4289, 0.1975, 0.6316], ["Ta", 0.8663, 0.8825, 0.5236], ["O", 0.3508, 0.0934, 0.8114], ["O", 0.3003, 0.8624, 0.8321], ["O", 0.0171, 0.2781, 0.7357], ["Ta", 0.0098, 0.421, 0.71], ["O", 0.3238, 0.6919, 0.8915], ["La", 0.4886, 0.6906, 0.7502], ["Ta", 0.5916, 0.382, 0.7387], ["O", 0.691, 0.2608, 0.7158], ["O", 0.4198, 0.3985, 0.862], ["O", 0.6326, 0.6392, 0.5968], ["O", 0.542, 0.0787, 0.8806], ["O", 0.1461, 0.706, 0.7831], ["O", 0.2686, 0.3353, 0.7899], ["O", 0.1143, 0.6221, 0.4662], ["Ta", 0.6502, 0.1964, 0.8931], ["O", 0.5569, 0.0586, 0.7117], ["O", 0.2836, 0.2739, 0.4857], ["O", 0.4715, 0.2946, 0.5567], ["O", 0.7273, 0.4611, 0.8743], ["O", 0.7204, 0.564, 0.961], ["O", 0.3692, 0.6361, 0.8076], ["Ta", 0.4071, 0.391, 0.9233], ["O", 0.8945, 0.5793, 0.5953], ["O", 0.3117, 0.1054, 0.7319], ["O", 0.2471, 0.9867, 0.666], ["O", 0.2878, 0.0347, 0.516], ["La", 0.657, 0.1513, 0.5657], ["La", 0.1367, 0.1756, 0.7839], ["Ta", 0.7168, 0.1151, 0.6887], ["O", 0.2798, 0.2663, 0.9088], ["O", 0.3663, 0.8909, 0.9824], ["La", 0.1055, 0.5387, 0.6036], ["O", 0.6414, 0.5519, 0.7216], ["O", 0.096, 0.5631, 0.6773], ["O", 0.4801, 0.4708, 0.7736], ["La", 0.0842, 0.438, 0.8936], ["O", 0.0277, 0.1675, 0.5055], ["O", 0.6152, 0.138, 0.976], ["Ta", 0.4571, 0.0903, 0.7606], ["Ta", 0.3495, 0.4536, 0.8137], ["O", 0.0094, 0.0194, 0.907], ["O", 0.3217, 0.6101, 0.7201], ["O", 0.8899, 0.8029, 0.8159], ["Ta", 0.2369, 0.9397, 0.7238], ["O", 0.1462, 0.0845, 0.4485], ["O", 0.4177, 0.3213, 0.978], ["O", 0.1923, 0.0739, 0.9692], ["O", 0.6601, 0.0568, 0.6366], ["O", 0.4787, 0.9216, 0.4844], ["La", 0.769, 0.9504, 0.7917], ["Ta", 0.4192, 0.9836, 0.8504], ["Ta", 0.9831, 0.6789, 0.8061], ["O", 0.0326, 0.3645, 0.652], ["O", 0.0971, 0.5, 0.7522], ["Ta", 0.4897, 0.7041, 0.9052], ["O", 0.8436, 0.2011, 0.6586], ["O", 0.0536, 0.2544, 0.9397], ["O", 0.976, 0.4226, 0.4901], ["O", 0.0617, 0.8412, 0.6222]]}, "structure_after_r2scan": {"lattice_angstrom": [[11.361, 0.0, 0.0], [0.0, 11.361, 0.0], [0.0, 0.0, 32.176]], "sites_fractional": [["Ge", 0.0182, 0.0175, 0.4279], ["Ge", 0.2365, 0.2257, 0.4349], ["Ge", 0.0189, 0.516, 0.4441], ["Ge", 0.2235, 0.7346, 0.4484], ["Ge", 0.5202, 0.0143, 0.4417], ["Ge", 0.7156, 0.2339, 0.4477], ["Ge", 0.5189, 0.5324, 0.4428], ["Ge", 0.7363, 0.7269, 0.4393], ["Ge", 0.1248, 0.3771, 0.3984], ["Ge", 0.3817, 0.1181, 0.396], ["Ge", 0.1274, 0.8633, 0.395], ["Ge", 0.3707, 0.6354, 0.4015], ["Ge", 0.6198, 0.3783, 0.401], ["Ge", 0.863, 0.1362, 0.3989], ["Ge", 0.6311, 0.8773, 0.3984], ["Ge", 0.8772, 0.6174, 0.3979], ["Ge", 0.9973, 0.254, 0.3538], ["Ge", 0.2512, 0.996, 0.3526], ["Ge", 0.9961, 0.7454, 0.3523], ["Ge", 0.2536, 0.5027, 0.3547], ["Ge", 0.5009, 0.2517, 0.3536], ["Ge", 0.7521, 0.0011, 0.353], ["Ge", 0.4989, 0.7536, 0.3546], ["Ge", 0.7493, 0.4953, 0.354], ["Ge", 0.125, 0.125, 0.3089], ["Ge", 0.375, 0.375, 0.3089], ["Ge", 0.125, 0.625, 0.3089], ["Ge", 0.375, 0.875, 0.3089], ["Ge", 0.625, 0.125, 0.3089], ["Ge", 0.875, 0.375, 0.3089], ["Ge", 0.625, 0.625, 0.3089], ["Ge", 0.875, 0.875, 0.3089], ["Ge", 0.0, 0.0, 0.2648], ["Ge", 0.25, 0.25, 0.2648], ["Ge", 0.0, 0.5, 0.2648], ["Ge", 0.25, 0.75, 0.2648], ["Ge", 0.5, 0.0, 0.2648], ["Ge", 0.75, 0.25, 0.2648], ["Ge", 0.5, 0.5, 0.2648], ["Ge", 0.75, 0.75, 0.2648], ["Ge", 0.125, 0.375, 0.2207], ["Ge", 0.375, 0.125, 0.2207], ["Ge", 0.125, 0.875, 0.2207], ["Ge", 0.375, 0.625, 0.2207], ["Ge", 0.625, 0.375, 0.2207], ["Ge", 0.875, 0.125, 0.2207], ["Ge", 0.625, 0.875, 0.2207], ["Ge", 0.875, 0.625, 0.2207], ["Ge", 0.0, 0.25, 0.1765], ["Ge", 0.25, 0.0, 0.1765], ["Ge", 0.0, 0.75, 0.1765], ["Ge", 0.25, 0.5, 0.1765], ["Ge", 0.5, 0.25, 0.1765], ["Ge", 0.75, 0.0, 0.1765], ["Ge", 0.5, 0.75, 0.1765], ["Ge", 0.75, 0.5, 0.1765], ["Ge", 0.125, 0.125, 0.1324], ["Ge", 0.375, 0.375, 0.1324], ["Ge", 0.125, 0.625, 0.1324], ["Ge", 0.375, 0.875, 0.1324], ["Ge", 0.625, 0.125, 0.1324], ["Ge", 0.875, 0.375, 0.1324], ["Ge", 0.625, 0.625, 0.1324], ["Ge", 0.875, 0.875, 0.1324], ["Ge", 0.9964, 0.0019, 0.0869], ["Ge", 0.2477, 0.2535, 0.0873], ["Ge", 0.0019, 0.4996, 0.0872], ["Ge", 0.2532, 0.7451, 0.0885], ["Ge", 0.4999, 0.0, 0.0908], ["Ge", 0.7553, 0.2483, 0.0876], ["Ge", 0.4989, 0.5011, 0.0862], ["Ge", 0.75, 0.7511, 0.0869], ["Ge", 0.1243, 0.3754, 0.04], ["Ge", 0.3778, 0.1246, 0.048], ["Ge", 0.1276, 0.8739, 0.0476], ["Ge", 0.3707, 0.6217, 0.0392], ["Ge", 0.6302, 0.3744, 0.0447], ["Ge", 0.878, 0.1288, 0.0384], ["Ge", 0.6216, 0.882, 0.0447], ["Ge", 0.881, 0.6299, 0.0429], ["Ge", 0.9887, 0.2698, 0.9915], ["Ge", 0.2646, 0.9876, 0.0065], ["Ge", 0.0268, 0.741, 0.0008], ["Ge", 0.221, 0.5198, 0.9932], ["Ge", 0.514, 0.234, 0.0052], ["Ge", 0.716, 0.0303, 0.9999], ["Ge", 0.4703, 0.7854, 0.0035], ["Ge", 0.778, 0.4786, 0.0033], ["O", 0.453, 0.4879, 0.6026], ["O", 0.9989, 0.358, 0.5719], ["O", 0.8199, 0.7802, 0.4825], ["O", 0.2848, 0.0244, 0.8824], ["O", 0.0231, 0.052, 0.6343], ["O", 0.4814, 0.8449, 0.8737], ["O", 0.852, 0.4627, 0.7016], ["O", 0.8244, 0.7447, 0.9035], ["O", 0.4951, 0.3722, 0.6808], ["O", 0.4756, 0.9997, 0.5635], ["O", 0.7868, 0.1703, 0.8995], ["O", 0.6318, 0.6281, 0.4612], ["Ta", 0.1773, 0.1191, 0.9096], ["O", 0.258, 0.906, 0.5784], ["O", 0.8195, 0.9677, 0.8676], ["O", 0.2413, 0.4579, 0.9431], ["O", 0.5296, 0.9678, 0.7935], ["Ta", 0.7831, 0.6888, 0.6035], ["O", 0.6936, 0.7384, 0.7446], ["O", 0.9097, 0.2942, 0.8432], ["Ta", 0.4372, 0.6572, 0.6049], ["O", 0.8155, 0.8268, 0.5716], ["O", 0.0866, 0.1757, 0.8597], ["Ta", 0.1138, 0.9259, 0.6095], ["O", 0.6229, 0.6509, 0.8776], ["O", 0.2046, 0.5049, 0.8396], ["O", 0.1082, 0.1348, 0.5704], ["Ta", 0.7722, 0.583, 0.9048], ["Ta", 0.3608, 0.3778, 0.5227], ["Ta", 0.4903, 0.3306, 0.6229], ["O", 0.4389, 0.759, 0.557], ["Ta", 0.1065, 0.0663, 0.5183], ["Ta", 0.9173, 0.1175, 0.8617], ["O", 0.8907, 0.5286, 0.8176], ["O", 0.9153, 0.0784, 0.8067], ["La", 0.4391, 0.99, 0.6384], ["O", 0.7156, 0.4012, 0.7709], ["O", 0.9213, 0.5211, 0.9058], ["O", 0.7605, 0.2848, 0.4975], ["O", 0.9847, 0.8286, 0.9587], ["O", 0.8741, 0.3739, 0.9811], ["Ta", 0.8787, 0.8959, 0.9174], ["O", 0.0725, 0.6995, 0.8501], ["O", 0.6718, 0.2528, 0.8316], ["O", 0.266, 0.798, 0.4946], ["O", 0.5023, 0.2221, 0.7559], ["O", 0.7676, 0.0107, 0.5172], ["O", 0.5521, 0.3046, 0.9147], ["Ta", 0.7779, 0.6225, 0.7141], ["O", 0.6399, 0.2887, 0.6113], ["O", 0.0268, 0.9349, 0.5507], ["O", 0.117, 0.9734, 0.7531], ["Ta", 0.9744, 0.2011, 0.6129], ["O", 0.4682, 0.7388, 0.6536], ["O", 0.7696, 0.9574, 0.9547], ["Ta", 0.9195, 0.3133, 0.5239], ["Ta", 0.2369, 0.6898, 0.8335], ["O", 0.2761, 0.6481, 0.6081], ["O", 0.1171, 0.63, 0.979], ["O", 0.4512, 0.4814, 0.4892], ["O", 0.7906, 0.0035, 0.7139], ["O", 0.457, 0.5333, 0.9265], ["O", 0.8608, 0.1926, 0.5655], ["Ta", 0.372, 0.8993, 0.5328], ["O", 0.6023, 0.1346, 0.4649], ["Ta", 0.7858, 0.3898, 0.823], ["O", 0.9907, 0.968, 0.48], ["Ta", 0.1459, 0.6145, 0.7174], ["O", 0.9264, 0.6535, 0.7418], ["O", 0.5338, 0.7496, 0.9553], ["O", 0.2446, 0.4474, 0.5512], ["O", 0.794, 0.6977, 0.6628], ["O", 0.1421, 0.7757, 0.7018], ["O", 0.372, 0.8676, 0.7338], ["O", 0.4123, 0.1887, 0.6286], ["Ta", 0.8698, 0.8943, 0.5214], ["O", 0.336, 0.0743, 0.8003], ["O", 0.2958, 0.8448, 0.8247], ["O", 0.9951, 0.2535, 0.7332], ["Ta", 0.9972, 0.388, 0.7019], ["O", 0.3237, 0.6774, 0.8836], ["La", 0.4732, 0.6725, 0.7327], ["Ta", 0.5818, 0.365, 0.7316], ["O", 0.6816, 0.2449, 0.707], ["O", 0.4091, 0.3874, 0.8583], ["O", 0.6328, 0.6472, 0.5933], ["O", 0.5236, 0.0759, 0.8708], ["O", 0.1335, 0.6778, 0.7769], ["O", 0.2571, 0.3194, 0.7869], ["O", 0.1192, 0.623, 0.4637], ["Ta", 0.6294, 0.1944, 0.8829], ["O", 0.5528, 0.0393, 0.7039], ["O", 0.2854, 0.2785, 0.4837], ["O", 0.4616, 0.29, 0.5554], ["O", 0.7156, 0.4538, 0.8697], ["O", 0.719, 0.5505, 0.9583], ["O", 0.3553, 0.6171, 0.7976], ["Ta", 0.3966, 0.384, 0.92], ["O", 0.8859, 0.5797, 0.5854], ["O", 0.307, 0.0823, 0.7177], ["O", 0.2263, 0.9498, 0.6561], ["O", 0.2619, 0.0337, 0.5122], ["La", 0.6394, 0.1375, 0.5597], ["La", 0.1236, 0.1589, 0.7792], ["Ta", 0.7152, 0.104, 0.6783], ["O", 0.265, 0.2583, 0.907], ["O", 0.3632, 0.885, 0.9838], ["La", 0.1003, 0.5503, 0.5978], ["O", 0.6319, 0.534, 0.7122], ["O", 0.0759, 0.5397, 0.6696], ["O", 0.4716, 0.4489, 0.7675], ["La", 0.0791, 0.4065, 0.8873], ["O", 0.0182, 0.209, 0.4985], ["O", 0.6097, 0.1306, 0.978], ["Ta", 0.4454, 0.07, 0.7502], ["Ta", 0.3421, 0.4386, 0.8085], ["O", 0.0077, 0.0155, 0.9039], ["O", 0.3002, 0.5828, 0.712], ["O", 0.8788, 0.7948, 0.808], ["Ta", 0.2232, 0.918, 0.7152], ["O", 0.1422, 0.1023, 0.448], ["O", 0.4129, 0.3155, 0.9755], ["O", 0.1969, 0.0619, 0.9651], ["O", 0.6476, 0.0413, 0.6282], ["O", 0.4681, 0.9315, 0.4828], ["La", 0.7554, 0.931, 0.7798], ["Ta", 0.4073, 0.9693, 0.841], ["Ta", 0.9725, 0.6685, 0.8015], ["O", 0.0456, 0.3153, 0.6489], ["O", 0.0844, 0.4685, 0.7434], ["Ta", 0.4856, 0.6986, 0.9024], ["O", 0.8429, 0.1824, 0.6485], ["O", 0.0428, 0.2443, 0.941], ["O", 0.9559, 0.4481, 0.4883], ["O", 0.0455, 0.7879, 0.6182]]}, "definitions": "The barrier for holes is the channel's valence edge less the insulator's, and that for electrons is the insulator's conduction edge less the channel's. By our own rule, the glass's valence edge passes over one filled level for every 20 anions, which in oxides usually puts it 0.2 to 0.7 eV under the highest, and with nitrogen can put it further. Its conduction edge passes over up to as many empty levels that are spread over fewer than ten atoms.", "run_times": ["r²SCAN and HSE06 on the channel's crystal in our DFT code (8 atoms): 44 s on 16 vCPUs (Intel Xeon).", "melt, quench and vibrations of the glass with PET-MAD, 6 runs (99 atoms): 1,501 to 2,446 s each on 4 vCPUs (AMD EPYC).", "r²SCAN relaxation of the glass in our DFT code, 6 runs (99 atoms): 170 to 598 s each on 16 vCPUs (AMD EPYC, Intel Xeon).", "levels of the glass in our DFT code, once with HSE06 and twice with dielectric-dependent PBE0, 6 runs (99 atoms): 294 to 474 s each on 16 vCPUs (AMD EPYC, Intel Xeon).", "melt and quench of the insulator on the channel with PET-MAD, 10 runs (223 atoms): 635 to 1,416 s each on 16 vCPUs (AMD EPYC, Intel Xeon).", "r²SCAN relaxation of the stack in our DFT code, 10 runs (223 atoms): 253 to 836 s each on 16 vCPUs (AMD EPYC, Intel Xeon)."]}